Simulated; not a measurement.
{"formula": "AgAu3", "space_group": "I4/mmm", "property": "relaxed structure and formation energy", "method": {"name": "r²SCAN", "program": "dft", "known_error": "On alloys and other crystals with few anions or none in our tests, it missed measured formation enthalpies by 0.05 eV per atom and volumes by 1.5% on average. Its competing phases and elements may have used one too. Put on one zero, their energies agreed within 0.13 meV per atom in nine of ten, but about one magnetic run in fifty ended in another state."}, "notes": ["A learned potential took the relaxation's first steps, and DFT finished it. No distortion of lower symmetry was looked for, except any that an order of spins or orbitals brings, so the crystal may be unstable against one.", "The values with spin–orbit coupling rest on a further run, with no atom moved. All the others leave it out.", "The hull is built from a list of measured and predicted phases of these elements, in the same method. Most of those were relaxed by a learned potential and then loosely by DFT, which in a few left the potential's cell as it was.", "In our tests the cohesive energies of 22 transition metals missed by 0.4 eV per atom on average, and a compound carries its elements' errors in proportion.", "The states at the Fermi level are averaged over about 0.1 eV.", "A label such as Au1 counts that element's sites, in the structure's order.", "The formation energy is relative to fcc Ag and fcc Au.", "The relaxed crystal is itself among the listed phases, one from the Materials Project."], "caution": "Some of these results are doubtful; see the notes after them.", "values": {"formation_energy_eV_per_atom": -0.057, "energy_above_hull_meV_per_atom": 0, "cohesive_energy_eV_per_atom": 3.34, "band_gap_eV": 0.0, "states_at_fermi_level_per_eV_per_atom": 0.26, "unenhanced_sommerfeld_coefficient_mJ_per_K2_per_mol_of_atoms": 0.61, "density_g_per_cm3": 16.62, "volume_Å3_per_atom": 17.46, "magnetic_order": "none", "formation_energy_with_spin_orbit_eV_per_atom": -0.054, "band_gap_with_spin_orbit_eV": 0.0, "states_at_fermi_level_with_spin_orbit_per_eV_per_atom": 0.26, "dimensions_of_bonding": 3, "is_polar": false, "nearest_neighbours_Å": {"Ag–Au": 2.9, "Au–Au": 2.9}, "neighbours": {"Ag": "12 Au (4 at 2.90 and 8 at 2.92 Å) [cuboctahedron]", "Au1": "4 Ag at 2.90 Å and 8 Au at 2.92 Å [cuboctahedron]", "Au2": "8 Au (4 at 2.90 and 4 at 2.92 Å) and 4 Ag at 2.92 Å [cuboctahedron]"}, "lowest_mixture_of_other_formulas": [{"formula": "Ag3Au8", "space_group": "C2/m", "share_of_atoms": 0.688, "formation_energy_eV_per_atom": -0.058, "structure_is_from": "Alexandria"}, {"formula": "AgAu4", "space_group": "I4/m", "share_of_atoms": 0.312, "formation_energy_eV_per_atom": -0.044, "structure_is_from": "Alexandria"}], "energy_above_that_mixture_meV_per_atom": -3}, "structure": {"cell": {"a": 4.102, "c": 8.299}, "sites": [["Ag", "2a", 0, 0, 0], ["Au", "2b", 0, 0, 0.5], ["Au", "4d", 0, 0.5, 0.25]], "relaxed_in": "r²SCAN", "before_relaxation": {"source": "a calculated one from the Alexandria database", "space_group": "I4/mmm", "cell": {"a": 4.149, "c": 8.353}, "sites": [["Ag", "2a", 0, 0, 0], ["Au", "2b", 0, 0, 0.5], ["Au", "4d", 0, 0.5, 0.25]]}}, "notes_on_the_results": {"notes": ["Another structure of this formula, one from the Materials Project in space group Pm-3m, lies 3 meV per atom below the crystal, which counts as a tie, and has nearly the same volume.", "No lower state came from starting with parallel spins."]}, "run_times": {"relaxation_and_ground_state": ["The learned potential PET-MAD, first guess at the structure, which DFT may not use (4 atoms): 10 s on 4 vCPUs (Intel Xeon).", "r²SCAN single point, 4 runs (4 atoms): from 4 s (432 k-points, light settings) to 8 s (432 k-points, spin-polarised, light settings) on 4 vCPUs (AMD EPYC), summing to 25 s.", "r²SCAN relaxation (4 atoms, 600 k-points, 5 steps): 7 s on 4 vCPUs (AMD EPYC).", "r²SCAN relaxation (4 atoms, 3,200 k-points, 5 steps): 14 s on 16 vCPUs (AMD EPYC).", "r²SCAN single point with band energies (4 atoms, 600 k-points, bands at 278 k-points): 8 s on 4 vCPUs (AMD EPYC).", "r²SCAN single point with density of states (4 atoms, 2,025 k-points): 11 s on 4 vCPUs (AMD EPYC).", "r²SCAN+SOC single point with density of states (4 atoms, 2,025 k-points): 15 s on 16 vCPUs (AMD EPYC).", "Together these used 12 vCPU-minutes."]}}